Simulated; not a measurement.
{"formula": "Sc3Co2", "space_group": "C2/m", "property": "plasma frequency and Fermi velocity", "method": {"name": "r²SCAN", "program": "The DFT code and BoltzTraP2 26.3.1", "known_error": "In our tests on 28 metals, its plasma frequencies missed the measured ones by 13% in the median and were mostly too high, most of all in the magnets Fe and FeSn, at 1.7 and 2.6 times the measured."}, "notes": ["BoltzTraP2 interpolated the bands from 845 irreducible k-points. The sums over the Fermi surface are at 300 K, without spin–orbit coupling. The plasma frequency is Drude's, unscreened. All electrons are taken to have one mean free path λ, which isn't calculated. Correlations that make electrons heavier are left out.", "These are the figures of the magnetic order that is given, and can change much with that order.", "The remaining notes are on the crystal's structure and ground state.", "r²SCAN puts the magnetic metals Cr, Fe and Co too low in energy beside many of their compounds, so one that has been made can seem unstable, most of all where that element is among its competing phases.", "r²SCAN can give a metal moments that are too large, or that the real one lacks, and can choose the wrong order."], "structure": {"cell": {"a": 13.387, "b": 3.32, "c": 8.797, "beta": 112.29}, "sites": [["Sc", "4i", 0.1009, 0, 0.1933], ["Sc", "4i", 0.36, 0, 0.108], ["Sc", "4i", 0.3642, 0, 0.4705], ["Co", "4i", 0.0265, 0, 0.6551], ["Co", "4i", 0.2467, 0, 0.7765]], "relaxed_in": "r²SCAN", "starting_structure": "a calculated one, made by putting other elements into a structure from the Materials Project or the Crystallography Open Database and relaxing it with the learned potential PET-OMat"}, "values": {"plasma_frequency_eV": 1.66, "rms_fermi_velocity_1e5_m_per_s": 1.87, "resistivity_times_mean_free_path_1e-16_ohm_m2": 35.0, "lowest_plasma_frequency_eV": 1.34, "highest_plasma_frequency_eV": 1.95, "resistivity_times_mean_free_path_along_best_axis_1e-16_ohm_m2": 25.7, "resistivity_times_mean_free_path_along_worst_axis_1e-16_ohm_m2": 48.9}, "ground_state": {"method": "r²SCAN", "program": "dft", "energy_above_hull_meV_per_atom": 105, "magnetic_order": "antiferromagnetic"}, "notes_on_the_results": {"notes": ["The plasma frequency is 1.95 eV at 19° from c, 1.64 at 19° from the normal to the bc plane and 1.34 along b, with a root mean square of 1.66. On their own k-mesh, these sums have 0.55 states per eV and atom at the Fermi level.", "The resistivity times λ is 25.7 × 10⁻¹⁶ Ω m² at 21° from c, 38.1 at 4° from [101] and 48.9 along b, with a harmonic mean of 35.0."]}, "run_times": {"this_property": ["r²SCAN single point with band energies, 6 runs (10 atoms, 480 k-points, spin-polarised): from 50 s (bands at 124 k-points) to 82 s (bands at 320 k-points) on 16 vCPUs (AMD EPYC), summing to 7.1 min.", "BoltzTraP2, band interpolation and Boltzmann transport, 3 runs (10 atoms): from 4 s (12 bands, 124 irreducible k-points) to 7 s (14 bands, 845 irreducible k-points) on 4 vCPUs (Intel Xeon), summing to 15 s.", "Together these used 1.9 vCPU-hours."]}}